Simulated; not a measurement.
{"material": "amorphous Ta₅₄Mg₃₇Hf₉ oxide", "family": "amorphous high-κ oxides", "design": {"base": "Ta", "second": "Hf", "second_percent": 9, "third": "Mg", "third_percent": 37, "fourth": null, "fourth_percent": 0, "nitrogen": 0}, "nominal_atomic_percent": {"Hf": 3.1, "Mg": 12.76, "O": 65.52, "Ta": 18.62}, "method": "The learned potential PET-MAD-S 1.6 cooled 6 melts of about 97 atoms (starting temperature 4200 to 4400 K) at 92 to 97 K/ps, with its pressure corrected to DFT's, to 45% of their starting temperature, and then to 300 K in a few ps. r²SCAN+rVV10 then relaxed each glass's atoms and volume at 0 K. Springs kept the hot anions from pairing. So fast a quench leaves more disorder than a real glass has, and the composition may really crystallise or unmix. VASP then calculated the cells in r²SCAN+rVV10 at one k-point, without spin. A learned potential proposes how the ions follow a strain or a field, and directions in which it slides are pinned. That can leave one cell's modulus a fifth too high. The moduli are Voigt's averages, an upper bound. Neighbours are counted within 1.32 times the cation's usual distance to its three nearest anions, and their means are over the cations. The mean bond length averages each kind of bond's median. The formation energy is from the elements' crystals and molecules, with no correction. The electrons' responses are plain r²SCAN's. The spectrum is of independent electrons on a finer mesh, with the empty bands raised by HSE06's shift. Tauc's line is fitted where α is 30,000 to 200,000 per cm, and no gap is given where it ends well below the cells' lowest transitions. The index is at 633 nm, from ε∞ in a finite field, with that spectrum's dispersion.", "check_against_measurements": {"summary": "Against measurements on dense films and bulk glasses of oxides and oxynitrides, this method's mean error, and its root-mean-square error in a change, were: density 1% low and 5% (45 cases); Young's modulus 18% low and 21% (29 cases); index 1% high and 3% (34 cases); dielectric constant κ 3% low and 37% (76 cases); Tauc gap 13% low and 23% (31 cases, and 1 with no value). Over amorphous materials of all sorts, they were 1% high and 2% for 50 bond lengths, and 1% high and 13% for 53 coordination numbers. No formation energy or thermal conductivity was compared.", "properties": {"density": {"bar": "met", "least_change_taken_as_resolved": "12%"}, "Young's modulus": {"bar": "missed, with an error in a change of 21% (23% among films), against a bar of 11% and 64% for predicting no change", "least_change_taken_as_resolved": "26%"}, "refractive index": {"bar": "missed, with an error in a change of 4.1% among films, against a bar of 3.5% and 19% for predicting no change", "least_change_taken_as_resolved": "7%"}, "dielectric constant κ": {"bar": "missed, with an error in a change of 37% (45% among films), against a bar of 15% and 90% for predicting no change", "least_change_taken_as_resolved": "57%"}, "Tauc gap": {"bar": "missed, with an error in a change of 23%, against a bar of 9% and 39% for predicting no change", "least_change_taken_as_resolved": "26%"}, "mean bond length": {"bar": "missed, with an error in a change of 2.7% among films, against a bar of 2% and 22% for predicting no change", "least_change_taken_as_resolved": "4%"}, "mean coordination number": {"bar": "missed, with an error in a change of 13% (15% among films), against a bar of 10% and 69% for predicting no change", "least_change_taken_as_resolved": "17%"}}}, "density_g_per_cm3": {"mean": 7.0, "standard_error": 0.087, "cells": 6}, "youngs_modulus_gpa": {"mean": 109.288, "standard_error": 6.006, "cells": 6}, "refractive_index": {"mean": 2.01, "standard_error": 0.016, "cells": 4}, "static_dielectric_constant": {"mean": 18.737, "standard_error": 1.481, "cells": 4}, "tauc_gap_ev": {"mean": 4.803, "standard_error": 0.065, "cells": 4}, "mean_coordination": {"mean": 5.585, "standard_error": 0.07, "cells": 6}, "mean_bond_length_angstrom": {"mean": 2.01, "standard_error": 0.003, "cells": 6}, "formation_energy_ev_per_atom": {"mean": -3.099, "standard_error": 0.008, "cells": 6}, "neighbours": {"Hf": {"O": {"number": 6.056, "median_distance_angstrom": 2.082}}, "Mg": {"O": {"number": 5.176, "median_distance_angstrom": 2.048}}, "O": {"Hf": {"number": 0.287, "median_distance_angstrom": 2.082}, "Mg": {"number": 1.008, "median_distance_angstrom": 2.048}, "Ta": {"number": 1.645, "median_distance_angstrom": 1.973}}, "Ta": {"O": {"number": 5.787, "median_distance_angstrom": 1.973}}}, "spectrum": {"note": "Near and below the gap it includes the defect states that so fast a quench leaves.", "photon_energy_ev": [3.8, 4.3, 4.8, 5.3, 5.8, 6.3, 6.8, 7.3, 7.8], "epsilon_2": [0.0, 0.0, 0.038, 0.435, 1.586, 3.231, 4.514, 4.815, 4.743]}, "notes_on_the_results": {"remarks": ["HSE06's highest filled and lowest empty levels at Γ, which may be a defect's, lie 4.63, 4.64, 4.80, 4.94 eV apart in the cells. It puts the six levels on each side of the gap 1.08 eV further apart, on average, than r²SCAN does.", "Tauc's line is fitted to the cells' mean r²SCAN spectrum of independent electrons, raised by that much, where α is 30,000 to 200,000 cm⁻¹. α first reaches 10,000 cm⁻¹ at 4.95 eV and 100,000 cm⁻¹ at 5.55 eV.", "The cells' own indices are 1.996, 1.976, 2.050, 2.015, and those cells' mean density is 7.012 g/cm³."]}, "run_times": ["melt and quench on the learned potential PET-MAD-S 1.6, 6 runs (96 to 98 atoms): 4,816 to 7,177 s each on 4 vCPUs (AMD EPYC).", "r²SCAN+rVV10 relaxation in VASP, 6 runs (96 to 98 atoms): 279 to 1,272 s each on 16 vCPUs (AMD EPYC, Intel Xeon).", "r²SCAN response to a field in VASP, 4 runs (96 to 98 atoms): 953 to 1,826 s each on 16 vCPUs (AMD EPYC, Intel Xeon).", "r²SCAN+rVV10 force constants in VASP, 4 runs (96 to 98 atoms): 474 to 863 s each on 16 vCPUs (AMD EPYC, Intel Xeon).", "r²SCAN+rVV10 elastic constants in VASP, 6 runs (96 to 98 atoms): 735 to 1,141 s each on 16 vCPUs (AMD EPYC, Intel Xeon).", "HSE06 levels in VASP, 4 runs (96 to 98 atoms): 103 to 222 s each on 16 vCPUs (AMD EPYC).", "r²SCAN optical spectrum in VASP, 4 runs (96 to 98 atoms): 419 to 1,370 s each on 16 vCPUs (AMD EPYC, Intel Xeon)."]}